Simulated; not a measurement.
{"title": "A matched pair for the selective deposition of HfO₂: HfCl₄, with PhNMe₂ as the inhibitor, on Cu(111) and on SiO₂", "precursor": "HfCl₄ [hafnium tetrachloride]", "inhibitor": "PhNMe₂ [N,N-dimethylaniline]", "series": ["Selective deposition: HfCl₄ [hafnium tetrachloride], after each inhibitor, on two surfaces. The first is bare Cu(111), and the second is amorphous SiO₂ with 4.1 OH per nm²"], "method": "Plane-wave PAW DFT, on periodic slabs. Learned potentials quenched any glass and proposed the poses and paths, and r²SCAN+rVV10 refined the lowest, so it gives the structures, bond lengths and charges. The other functionals' energies are single points on those structures, with hybrids only where the slab has a gap. A lower pose or path may exist, and only a few sorts of first reaction were searched. On a layer those were up to three sorts at what is left of the surface, and one attack on the inhibitor.", "known_errors": "Such calculations failed our test of whether they predict a measured selectivity. A kinetic rule, which we fixed beforehand, turned their energies into a call of growth on one surface, on the other, or with no selectivity. It was right for 22 of 50 published cases (44%), where always saying “no selectivity” is right for 25. Of the 25 selective cases it got 6 and had 3 backwards, and it called 9 of the other 25 selective. Where all the functionals agreed it was right for 19 of 38. On 24 further cases it got 11, as does that same guess. This tests the slabs, the energies and that rule together, and says nothing of any one energy's accuracy. The simpler comparisons of rates that are given here weren't tested themselves, and neither they nor the methods' agreement should be read as a forecast of whether or where a film grows. Each surface is one small, ideal patch, which is taken to stay as it is. A rate is that of the most reactive site that was found, however scarce, so a face with few such sites can seem as reactive as one with many. Steps, grain boundaries, dirt, later reactions, the precursor's decomposition in the gas and the growth of nuclei are left out, so a ratio of first steps' rates isn't a film's selectivity. This method's transition states missed our check against measurements: r²SCAN+rVV10 put 18 of 19, mostly of small molecules on silicon and metals, lower against the gas than experiments do, and was off by 0.38 eV on average (76% of their mean size, or 3.7 decades in a rate at 250 °C), and rev-vdW-DF2 by 0.30 eV (59%). A second check judged r²SCAN+rVV10's mean errors by pass marks that we fixed beforehand. Its measurements are mostly of small molecules, and its desorptions mostly of weakly bound ones, near 200 K. The 55 free-energy barriers to desorption from metals were 22% off, mostly too high, which passes, but is no better than guessing one value for all (rev-vdW-DF2 was 30% off, mostly too low, and misses). Without Au and Ag r²SCAN+rVV10's error is 32%, which would miss. The 31 on bare oxides and graphite were 18% off, which passes (rev-vdW-DF2 was 29% off, and misses). The 20 prefactors of desorption were 1.5 decades off, mostly too high, which only just passes, but is no better than guessing one value for all. The 16 free-energy barriers to a first reaction on metals were 26% off, mostly too low, which misses (rev-vdW-DF2 was 26% off, mostly too low, and misses). The 14 free-energy barriers to a layer's decomposition on metals were 51% off, mostly too high, which misses, and is no better than guessing one value for all (rev-vdW-DF2 was 50% off, and misses). The worst was four times too high, in a perfect layer that left its fragments no free site, and 3 more layers gave no value. The 10 chances that a precursor reacts at a collision were 4.2 decades off, too high in 8, which misses, and is no better than guessing one value for all (rev-vdW-DF2 was 4.0 decades off, too high in 8, and misses). About half of those references are our estimates from the dose that saturates a face, whereas the calculation is for its best site. The 12 chances that H₂ or CH₄ reacts at a collision with a metal were 1.6 decades off, too high in 12, which passes (rev-vdW-DF2 was 1.0 decades off, too high in 10, and passes). The 43 full layers' densities were 27% off, which misses. On metals the outcome was right for 42 of 43 molecules that react on heating, and 18 of 27 that leave whole, which misses. Another 5 of its slowest cases hadn't ended. No rate was checked for a precursor of Mo, Ru or Hf, on a native oxide, or for any precursor on a layer. The SiO₂ slab isn't in its lowest form. The values here count from the slab as it was prepared, unless they say otherwise.", "definitions": "Energies are electronic ones, in eV, with no zero-point term. A binding energy, a top and a reaction energy count from the surface and the molecule apart, and are negative where they lie lower. A reaction's top is its highest saddle, or what stands in for one, and its products may lie higher still. Its barrier is that top above the whole molecule's bound state, as it's given. No barrier was searched between that state and the gas or a path's start, so the desorption barrier is taken as the binding's size. A reaction's values are those of the site where its path was followed, and its product may lie lower at another. A table of the fastest reaction's rates takes each method's own fastest at each temperature. But on a layer each reaction's way in from the gas was followed too, and gives the top where it's the harder step. A star marks what is bound to the surface, and ·H a molecule or ligand that has taken up a hydrogen.", "rates": {"about": "Rates are by transition-state theory, from each named method's energies on r²SCAN+rVV10's structures, with a value for each temperature. The spread is the range of the methods' logarithms. rev-vdW-DF2 and optB88-vdW are close kin, so their agreement shows little. Gases are ideal, with their translation, rigid rotation, symmetry number and spin. Calculated vibrations are r²SCAN+rVV10's harmonic ones, of the whole molecule and of the surface's light atoms that it engages. A small imaginary one counts as real, and any under 50 cm⁻¹ is raised to that. Every site is taken to cover 0.2 nm², to match the calculated one, to ignore its neighbours and to trap each molecule that strikes it while it's empty. Desorption follows from that by detailed balance. “At once” marks a constant over kT/h, about 10¹³ s⁻¹, where this theory fails and no spread is given. A reaction's rate is how fast an unreacted site is converted for good, if that were its only reaction. A product can fall back until its by-product leaves, or until a further step uses it up, which is assumed to take a second. Only the time that a site spends unreacted is counted, so a rate can exceed that step's. An H atom that splits off an arriving molecule on a metal is assumed not to return. The rate includes the wait for a molecule, so it can't exceed the collisions, and methods that all reach that limit may still differ on the barrier. Tunnelling, other conformers and a weakly bound molecule's free gliding are left out, so the spread isn't the whole error. These are single steps on an ideal face, and not rates of growth.", "celsius": [150, 250, 350], "pressures_Pa": {"precursor": 10, "inhibitor": 100}}, "surfaces": {"Cu(111)": {"is": "bare Cu(111)", "work_function_eV": {"r²SCAN+rVV10": 4.93}}, "SiO₂": {"is": "amorphous SiO₂ with 4.1 OH per nm²", "note": "This is one patch of 1.5 nm² of one glass, whose sites differ from each other and from other patches'. It has strained small rings, and hollows about 5 Å deep.", "slab's_band_edges_from_the_vacuum_eV": {"r²SCAN+rVV10": {"highest_filled": -8.15, "lowest_empty": -1.93}, "HSE06-D3(BJ)": {"highest_filled": -9.09, "lowest_empty": -1.75}}}}, "precursor_on_the_clean_surfaces": {"Cu(111)": {"cell": "0.88 nm², 64 atoms before the gas, 4×4 k-points and 510 eV", "whole_molecule": {"shortest_distances_Å": {"its Hf to the face's Cu": 2.51, "its Cl to the face's Cu": 2.43}, "its_most_stretched_bond": "Hf–Cl, by 8%", "bader_charge_of_the_bound_molecule_e": -0.3, "binding_energy_eV": {"r²SCAN+rVV10": -1.24, "rev-vdW-DF2": -0.72, "optB88-vdW": -0.78, "spread": "0.52 eV (42%)"}, "vibrations": "calculated", "desorption": {"log10_prefactor_per_second_at_250_C": 16.5, "log10_rate_constant_per_second": {"r²SCAN+rVV10": [3.0, 5.6, 7.4], "rev-vdW-DF2": [9.2, 10.6, 11.6], "optB88-vdW": [8.5, 10.1, 11.1], "spread": [6.2, 5.0, 4.2]}}}, "fastest_reaction_by_r²SCAN+rVV10_at_250_C": {"equation": "HfCl₄ → HfCl₃* + Cl*", "doubts": ["Some of these results are doubtful; see the notes after them."], "sort": "scission of its Hf–Cl bond", "lengths_at_its_top_Å": {"Hf–Cl, parting": 2.95}, "bader_charge_of_the_gas's_atoms_at_its_end_e": -0.21, "barrier_eV": {"r²SCAN+rVV10": 0.13, "rev-vdW-DF2": 0.08, "optB88-vdW": 0.08, "spread": "0.05 eV (38%)"}, "top_eV": {"r²SCAN+rVV10": -1.11, "rev-vdW-DF2": -0.64, "optB88-vdW": -0.7, "spread": "0.47 eV (42%)"}, "reaction_energy_eV": {"r²SCAN+rVV10": -1.19, "rev-vdW-DF2": -0.71, "optB88-vdW": -0.77, "spread": "0.48 eV (40%)"}, "vibrations": "calculated", "log10_prefactor_per_second_at_250_C": 12.8, "notes_on_the_results": {"doubts": ["By r²SCAN+rVV10 at 250 °C its product mostly falls back, so its rate rests on the assumed further step, and would be higher if that is quicker, as when its parts move apart on the metal or one of them desorbs."]}}, "log10_rate_of_the_fastest_reaction_per_site_per_second": {"r²SCAN+rVV10": [0.0, -1.4, -3.1], "rev-vdW-DF2": [-4.6, -6.1, -7.0], "optB88-vdW": [-3.9, -5.5, -6.5], "spread": [4.6, 4.7, 3.9]}}, "SiO₂": {"cell": "1.45 nm², 101 atoms before the gas, 1×1 k-points and 540 eV", "whole_molecule": {"shortest_distances_Å": {"its Hf to the face's O": 2.32, "its Cl to the face's H": 2.36}, "its_most_stretched_bond": "Hf–Cl, by 6%", "bader_charge_of_the_bound_molecule_e": -0.04, "binding_energy_eV": {"r²SCAN+rVV10": -1.32, "rev-vdW-DF2": -1.03, "optB88-vdW": -1.28, "HSE06-D3(BJ)": -1.36, "ωB97M-V": -1.44, "spread": "0.41 eV (31%)"}, "vibrations": "calculated", "desorption": {"log10_prefactor_per_second_at_250_C": 17.4, "log10_rate_constant_per_second": {"r²SCAN+rVV10": [3.0, 5.7, 7.6], "rev-vdW-DF2": [6.4, 8.5, 9.9], "optB88-vdW": [3.5, 6.2, 8.0], "HSE06-D3(BJ)": [2.5, 5.4, 7.3], "ωB97M-V": [1.6, 4.6, 6.7], "spread": [4.8, 3.9, 3.2]}}}, "fastest_reaction_by_r²SCAN+rVV10_at_250_C": {"equation": "O–H* + HfCl₄ → O–HfCl₃* + HCl", "sort": "exchange of its Cl with the face's O–H", "lengths_at_its_top_Å": {"O–H, parting": 1.39, "H–Cl, forming": 1.43, "Hf–O, forming": 2.1}, "barrier_eV": {"r²SCAN+rVV10": 0.59, "rev-vdW-DF2": 0.57, "optB88-vdW": 0.59, "HSE06-D3(BJ)": 0.63, "ωB97M-V": 0.72, "spread": "0.15 eV (25%)"}, "top_eV": {"r²SCAN+rVV10": -0.73, "rev-vdW-DF2": -0.47, "optB88-vdW": -0.69, "HSE06-D3(BJ)": -0.73, "ωB97M-V": -0.72, "spread": "0.26 eV (36%)"}, "reaction_energy_with_the_by_product_in_the_gas_eV": {"r²SCAN+rVV10": -0.56, "rev-vdW-DF2": -0.43, "optB88-vdW": -0.59, "HSE06-D3(BJ)": -0.66, "ωB97M-V": -0.67, "spread": "0.24 eV (43%)"}, "desorption_barrier_of_the_by_product_eV": {"r²SCAN+rVV10": 0.5, "rev-vdW-DF2": 0.4, "optB88-vdW": 0.49, "HSE06-D3(BJ)": 0.43, "ωB97M-V": 0.49, "spread": "0.10 eV (20%)"}, "vibrations": "calculated", "log10_prefactor_per_second_at_250_C": 12.5}, "log10_rate_of_the_fastest_reaction_per_site_per_second": {"r²SCAN+rVV10": [4.2, 4.1, 4.0], "rev-vdW-DF2": [4.1, 3.7, 3.1], "optB88-vdW": [4.2, 4.1, 4.0], "HSE06-D3(BJ)": [4.2, 4.1, 4.0], "ωB97M-V": [4.1, 4.1, 4.0], "spread": [0.1, 0.4, 0.9]}}}, "inhibitor_on_the_clean_surfaces": {"Cu(111)": {"cell": "0.88 nm², 64 atoms before the gas, 4×4 k-points and 510 eV", "whole_molecule": {"shortest_distances_Å": {"its C to the face's Cu": 2.59}, "bader_charge_of_the_bound_molecule_e": 0.01, "binding_energy_eV": {"r²SCAN+rVV10": -1.32, "rev-vdW-DF2": -0.96, "optB88-vdW": -1.09, "spread": "0.36 eV (27%)"}, "vibrations": "calculated", "desorption": {"log10_prefactor_per_second_at_250_C": 17.3, "log10_rate_constant_per_second": {"r²SCAN+rVV10": [2.5, 5.4, 7.3], "rev-vdW-DF2": [6.9, 8.9, 10.2], "optB88-vdW": [5.2, 7.6, 9.1], "spread": [4.4, 3.5, 2.9]}}}, "fastest_reaction_by_r²SCAN+rVV10_at_250_C": {"equation": "PhNMe₂ → C₈H₁₀N* + H*, by C–H scission", "doubts": ["Some of these results are doubtful; see the notes after them."], "sort": "scission of one of its C–H bonds", "lengths_at_its_top_Å": {"C–H, parting": 1.9}, "bader_charge_of_the_gas's_atoms_at_its_end_e": -0.41, "barrier_eV": {"r²SCAN+rVV10": 1.17, "rev-vdW-DF2": 1.12, "optB88-vdW": 1.17, "spread": "0.05 eV (4%)"}, "top_eV": {"r²SCAN+rVV10": -0.15, "rev-vdW-DF2": 0.16, "optB88-vdW": 0.08, "spread": "0.31 eV (207%)"}, "reaction_energy_eV": {"r²SCAN+rVV10": -0.76, "rev-vdW-DF2": -0.33, "optB88-vdW": -0.42, "spread": "0.43 eV (57%)"}, "vibrations": "calculated", "log10_prefactor_per_second_at_250_C": 12.5, "notes_on_the_results": {"doubts": ["By r²SCAN+rVV10 at 250 °C its H could return within a second, so its rate holds only if that H is carried off.", "Its reaction energy is that of a lower form of the product, to which no way was calculated."]}}, "log10_rate_of_the_fastest_reaction_per_site_per_second": {"r²SCAN+rVV10": [0.3, 2.3, 2.2], "rev-vdW-DF2": [-0.6, -0.4, -0.3], "optB88-vdW": [0.1, 0.4, 0.4], "spread": [0.9, 2.7, 2.5]}}}, "inhibitor_layers": {"Cu(111)": {"form": "a layer of C₈H₁₀N from PhNMe₂, held by C–Cu bonds (PhNMe₂ → C₈H₁₀N* + ½ H₂)", "molecules_in_the_cell": 3, "molecules_per_nm2": 2.0, "height_Å": 4.5, "bonds_to_the_face": {"C–Cu": {"for_each_molecule": 1.0, "mean_Å": 2.07}}, "share_of_the_face_hidden_from_above": 0.94, "widest_opening_from_above_Å": 1.3, "widest_opening_with_one_missing_Å": 6.4, "energy_of_adding_the_first_eV": {"r²SCAN+rVV10": -0.45, "rev-vdW-DF2": -0.14, "optB88-vdW": -0.26, "spread": "0.31 eV (69%)"}, "notes_on_the_results": {"doubts": ["By r²SCAN+rVV10 this form wouldn't be taken up in 100 s at 100 Pa and then stay for a second, between 100 and 300 °C, so the layer may not form.", "At 200 °C, with the inhibitor at 100 Pa and what it gives off at 0.1 Pa, this layer's free energy is about 0.8 eV a cell above that of the clean face, by r²SCAN+rVV10 and a lone molecule's thermal terms. So it would fill only with more of the inhibitor, or less of that gas."]}}, "SiO₂": {"no_layer": "No layer was built, since by r²SCAN+rVV10 the whole molecule leaves within a second even at 100 °C, and no reaction that was found would leave a lasting product within an hour at 1 kPa and up to 400 °C."}}, "precursor_on_a_full_layer": {"Cu(111)": "It wasn't calculated, since this layer isn't shown to stay at any of these temperatures, by any of the methods."}, "precursor_on_a_layer_with_one_molecule_missing": {"Cu(111)": "It wasn't calculated, since this layer isn't shown to stay at any of these temperatures, by any of the methods."}, "comparison": {"about": "These are calculated steps on ideal slabs, and no forecast of whether or where a film grows, even where the methods agree. A rule that we built on such steps called 22 of 50 published cases of selective deposition rightly (44%), where always saying “no selectivity” gets 25. What follows comes from the same states as the rates above. The precursor's uptake is how often an empty site gains it for at least a second. Where the bound molecule stays that long, every collision is assumed to count, less any that a calculated saddle before that state turns back. Otherwise it's the collisions times the chance of its likeliest reaction that leaves its central atom there. It has a range where a product can fall back or carry that atom off, or where the whole molecule, if it ignored its neighbours, would fill most sites but leaves within a second, as the further step that uses that state up takes a second or no time. Where r²SCAN+rVV10 has a by-product leave within that second, its calculated exit is the further step, and gives no range. By our own criterion the inhibitor stays where a lone molecule takes the layer's form within 100 s at 100 Pa, and then can't return to the gas within a second. A form that loses an H to a metal, or an acidic one to a bare metallic nitride's N or a metal's adsorbed O (whose hop to the metal is assumed), stays instead unless it's over 0.2 eV uphill in free energy, with that H adsorbed or gone as H₂ at 0.1 Pa, and always where we lack the H's energy. The layer is then taken to be complete, unless heat removes one of its molecules, or takes one over the top of a scission on a metal (other than a β hydrogen's), within a second, which may only thin it, and the precursor then has no rate. Nor has it where a form that wouldn't last crosses such a top, or loses one of two fragments other than H, sooner than it returns to the gas. Otherwise, where no form stays the surface is taken to be clean, though a few molecules may still break there, and where only another form does, whose layer wasn't calculated, the precursor has no rate. A layer is full by our own cut-off on what a further molecule gains, and a missing molecule's site is as it was before the inhibitor came. Further bonds, cross-links and reactions of a molecule's leftover ligands are left out, and only a few sorts of loss were searched. A form that has given off a by-product is assumed not to return, though on a hydroxylated oxide it might, by taking a neighbouring OH's proton.", "the_inhibitor's_fate": {"Cu(111)": {"r²SCAN+rVV10": ["doesn't stay", "doesn't stay", "doesn't stay"], "rev-vdW-DF2": ["doesn't stay", "doesn't stay", "doesn't stay"], "optB88-vdW": ["doesn't stay", "doesn't stay", "doesn't stay"]}, "SiO₂": {"r²SCAN+rVV10": ["doesn't stay", "doesn't stay", "doesn't stay"], "rev-vdW-DF2": ["doesn't stay", "doesn't stay", "doesn't stay"], "optB88-vdW": ["doesn't stay", "doesn't stay", "doesn't stay"], "HSE06-D3(BJ)": ["doesn't stay", "doesn't stay", "doesn't stay"], "ωB97M-V": ["doesn't stay", "doesn't stay", "doesn't stay"]}}, "log10_of_the_precursor's_uptake_on_Cu(111)_over_that_on_SiO₂": {"without the inhibitor": {"r²SCAN+rVV10": ["-3.0 to 0.0", "-5.5 to 0.0", "-7.1 to 0.0"], "rev-vdW-DF2": ["-8.7 to 0.1", "-9.8 to 0.4", "-10.1 to 0.9"], "optB88-vdW": ["-8.1 to 0.0", "-9.6 to 0.0", "-10.5 to 0.0"], "spread": [5.7, 4.3, 3.4]}}, "at_250_C": {"the inhibitor": "By r²SCAN+rVV10, on Cu(111) the inhibitor doesn't stay, and on SiO₂ it doesn't stay.", "without the inhibitor": "By r²SCAN+rVV10, on Cu(111) the precursor is taken up by reacting (HfCl₄ → HfCl₃* + Cl*), at about 10^-1 s⁻¹, or at about 10^4 s⁻¹ if that product, which can fall back, is used up at once. On SiO₂ the precursor is taken up by reacting (O–H* + HfCl₄ → O–HfCl₃* + HCl), at about 10^4 s⁻¹. Its calculated uptake is left undecided between the two by all 3 methods."}}, "run_times": {"about": "Measured hours of all the calculations that this pair draws on, most of which other records share. A card is a GPU.", "programs": ["dft", "dft", "PET-MAD-S 1.6.0", "simple-dftd3 1.7"], "r²SCAN+rVV10": {"core_hours": 544.24}, "rev-vdW-DF2": {"core_hours": 58.22}, "optB88-vdW": {"core_hours": 45.57}, "HSE06-D3(BJ)": {"core_hours": 0.09, "card_hours": 0.03}, "ωB97M-V": {"core_hours": 0.2, "card_hours": 0.07}, "searches, and other runs": {"core_hours": 134.36, "card_hours": 0.07}}}